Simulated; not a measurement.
{"formula": "Y3Au2In", "space_group": "P4/mmm", "property": "Mössbauer parameters", "of": {"nucleus": "197Au"}, "method": {"name": "r²SCAN", "program": "dft", "known_error": "Those of linear gold(I) were 11 to 38% too small, and those of square-planar gold(III) up to 1.9 mm/s off, most of all where the measured one is near zero."}, "notes": ["Spin–orbit coupling is left out, which can move the gradients at and beside Au and In. In our tests it moved some heavy elements' by next to nothing, and Bi's in Bi₂Se₃ by over half.", "The line was fitted to shifts from −1.47 to +2.45 mm/s, so one outside that range may be further off."], "structure": {"cell": {"a": 3.608, "c": 11.165}, "sites": [["Y", "1a", 0, 0, 0], ["Y", "2g", 0, 0, 0.3176], ["Au", "2h", 0.5, 0.5, 0.1634], ["In", "1d", 0.5, 0.5, 0.5]], "relaxed_in": "r²SCAN", "starting_structure": "a calculated one from the Alexandria database"}, "values": {"sites": {"Au": {"isomer_shift_mm_per_s": null, "quadrupole_splitting_mm_per_s": 0.38, "Vzz_1e21_V_per_m2": 3.54, "asymmetry": 0, "Vzz_axis": "along c"}}}, "ground_state": {"method": "r²SCAN", "program": "dft", "energy_above_hull_meV_per_atom": 33, "magnetic_order": "none"}, "notes_on_the_results": {"notes": ["The parameters are for atoms at rest. Velocities are for the γ ray of 77.3 keV. The splitting has the sign of eQVzz, for the ground level's tabulated quadrupole moment Q of +547 mb (Stone, IAEA, INDC(NDS)-0833, 2021).", "At Au the isomer shift comes out as +5.98 mm/s.", "At Au, a coarser mesh of k-points changes the quadrupole splitting by 0.05 mm/s.", "By Löwdin's projections in the DFT code, Au's d orbitals hold 9.59 electrons, and dxy + dx²−y² − (dxz + dyz)/2 − dz² is −0.01, with z along the axis of Vzz. These counts move charge from anions to cations, so they compare only between sites with like neighbours, and to about 0.03 electron. A positive imbalance makes Vzz more positive, but uneven p orbitals, which aren't counted, often outweigh it.", "The isomer shift is against a source in Pt, from the density at the nucleus by a straight line that is fitted to the measured shifts of 12 sites. It misses those by nearly a fifth of their range, so the shift isn't given as a value."]}, "run_times": {"this_property": ["r²SCAN single point with electric field gradients (6 atoms, 2,560 k-points): 26 s on 4 vCPUs (Intel Xeon).", "r²SCAN single point with electric field gradients on a coarser k-mesh as a check (6 atoms, 1,296 k-points): 15 s on 4 vCPUs (Intel Xeon).", "r²SCAN single point (6 atoms, 588 k-points): 17 s on 4 vCPUs (AMD EPYC).", "Together these used 3.9 vCPU-minutes."]}}